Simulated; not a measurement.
{"formula": "BaMo4O8(PO4)2", "space_group": "I-42m", "property": "point defect", "of": {"defect": "Fe on Mo's site"}, "method": {"name": "HSE06 supercell at one k-point, with the atoms held where r²SCAN left them after a search in PBEsol, and corrected for its size", "program": "VASP 6.6.1, with our DFT code for the band gap and the permittivities, and pydefect 0.10.1 for the correction", "known_error": "Twelve levels of V to Ni in five semiconductors, none an oxide or halide, lay 0.2 eV too near the valence band on average and up to 0.75."}, "notes": ["Charges from 0 to −4 were calculated, in a supercell of 92 atoms whose images lie 10.6 Å apart. There, at one mean-value k-point, away from Γ, VASP relaxed 23 defect structures with PBEsol, and then, with r²SCAN, the best at each charge that the defect held. A relaxation stops, often at its first step in the second functional, once it is predicted to gain under 4 meV more in the first or 8 meV in the second, and that gain is counted. One that runs out of steps may have up to 50 meV left. The size correction (after Kumagai and Oba) uses a static permittivity of 7.6 to 9.0 by axis.", "Only the nearest neighbours are listed, so longer bonds may be left out.", "In such a compound of Mo, HSE06's gap may be too wide as well as too narrow, and the levels' depths err with it.", "The remaining notes are on the crystal's structure and ground state.", "The gap in r²SCAN is typically 20 to 30% too narrow, by our tests."], "caution": "Some of these results are doubtful; see the notes after them.", "structure": {"cell": {"a": 7.475, "c": 11.254}, "sites": [["Ba", "2a", 0, 0, 0], ["Mo", "8i", 0.1219, 0.1219, 0.3697], ["P", "4c", 0, 0.5, 0], ["O", "8i", 0.1291, 0.1291, 0.5865], ["O", "8i", 0.1411, 0.1411, 0.2211], ["O", "16j", 0.1144, 0.3744, 0.9222]], "relaxed_in": "r²SCAN", "starting_structure": "a measured one from the Crystallography Open Database"}, "values": {"host_band_gap_eV": 3.21, "stable_charges": [0, -1], "further_charges_may_be_stable": true, "transition_levels": [{"charges": "0/-1", "above_valence_band_eV": 0.73, "below_conduction_band_eV": 2.48}]}, "ground_state": {"method": "r²SCAN", "program": "our DFT code", "energy_above_hull_meV_per_atom": 0, "magnetic_order": "none"}, "notes_on_the_results": {"notes": ["VASP then ran HSE06 on two of the defect's structures and on the perfect cell, with the atoms held. Those are the states that were stable in r²SCAN or might become so, with any other spin that lay lowest in PBEsol but that neither of the two could hold, and the hybrid hasn't tested any other charge. The valence-band top is the perfect cell's highest level, moved by r²SCAN's step from its k-point to the true top, and the gap of 3.2 eV is HSE06's by our DFT code.", "As the Fermi level rises through the gap, the defect's charge goes from 0 to −1. (0/−1) lies 0.73 eV above the valence-band top and 2.48 eV below the conduction-band bottom. No positive state was found to be stable in the gap.", "Counting from the valence-band top, the study from r²SCAN's energies, in the same gap, has (0/−1) at 1.20 eV.", "At a charge of −1, with five unpaired electrons and 84% of the atoms' spin on one Fe, it has 3 O at 1.73 to 2.01 Å, where Mo had 5 O at 1.69 to 2.06 Å (of which 2 O are now 2.17 Å away), and lies 0.3 Å off the site. At a charge of 0, with four unpaired electrons and 85% of the atoms' spin on one Fe, it has 5 O at 1.64 to 2.08 Å, where Mo had 5 O at 1.69 to 2.06 Å, and lies 0.3 Å off the site.", "At a charge of −1, HSE06 leaves a force of 0.9 eV/Å, net of any in the perfect cell, on an atom, so that state might gain up to some tenths of an eV by relaxing.", "Where Fe has a partly filled d or f shell, its levels are less sure, since its structures and spins come from semilocal functionals, and a hybrid too can misplace such a shell. No run was made at a positive charge, since the search stops where PBEsol shows no level of the defect's own for more holes, so such a state isn't ruled out."]}, "run_times": {"this_property": ["Our DFT code, r²SCAN single point (23 atoms, 3×3×3 k-mesh): 10 s on 4 vCPUs (AMD EPYC).", "Our DFT code, HSE06 single point with band energies (23 atoms, 3×3×3 k-mesh, bands at 5 k-points): 2.1 min on 16 vCPUs (AMD EPYC).", "Our DFT code, r²SCAN single point with band energies (23 atoms, 75 k-points, bands at 4 k-points): 17 s on 4 vCPUs (AMD EPYC).", "Our DFT code, r²SCAN DFPT Γ-point phonons, permittivity and Born charges with their ground state (23 atoms, 75 k-points, further k-points of its own for the field's response): 71 s on 16 vCPUs (AMD EPYC).", "pydefect, finite-size charge corrections, 25 runs: 2 to 3 s each on 4 vCPUs (AMD EPYC), summing to 60 s.", "Its runs, timed or not, include those on the perfect crystal, and the semilocal search for the defect's structures."]}}